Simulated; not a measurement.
{"formula": "Mo2Rh6Pt", "space_group": "C2/m", "property": "orbital make-up of the electronic states", "method": {"name": "r²SCAN, with Löwdin's projections of the states", "program": "our DFT code", "known_error": "In our tests on 61 crystals, our DFT code and VASP agreed within 0.05 eV on a centre and 1 point on a share nine times in ten, but another choice of orbitals often changes a share by 10 to 60% of itself, and typically moves a centre by 0.1 eV, or by 0.3 for an early metal's d and 0.7 for a metal's p."}, "notes": ["Our DFT code projects the states on free atoms' orbitals, made orthogonal by Löwdin's method, and our own script averages over energy, so counts and shares are approximate.", "A shell's centre is the mean energy of the middle 80% of its filled states, over all its element's atoms, and its marks are the means around their 10% and 90% points. Its count includes its share of the bonds, so a formally empty shell has one too.", "Energies are from the Fermi level, and states are counted down to −12 eV, or −17 for Mo 4d. A shell may have gaps between its marks, so its centre is a mean and needn't be a level. Weight in a distant band can pull a mark far out, and the centre too.", "Densities of states are of both spins, and are converged to about 5%, except beside narrow peaks and in dips. Those at the Fermi level are averaged over about 0.1 eV, so beside a steep edge they take in its tail.", "The rest of the states lies in shells that aren't named, such as most elements' outer s, or in no orbital, as between the atoms. Most metals' empty p shells aren't projected on, so their neighbours' counts and shares take in part of that weight.", "These states are calculated without spin–orbit coupling, which would split Pt 5d."], "values": {"filled_shells": {"Mo 4d": {"electrons_per_atom": 5.0, "centre_eV": -3.12, "lower_mark_eV": -5.7, "upper_mark_eV": -0.6}, "Rh 4d": {"electrons_per_atom": 8.2, "centre_eV": -3.07, "lower_mark_eV": -5.5, "upper_mark_eV": -0.8}, "Pt 5d": {"electrons_per_atom": 8.8, "centre_eV": -4.04, "lower_mark_eV": -5.9, "upper_mark_eV": -1.1}}, "states_at_the_fermi_level_per_eV_per_atom": 0.89, "mean_states_per_eV_per_atom_in_ranges_from_the_fermi_level": {"−1.5 to 0 eV": 1.11, "−0.3 to 0 eV": 1.0, "0 to 0.3 eV": 0.93, "0 to 1.5 eV": 0.88}, "shares_at_the_fermi_level_percent": {"Rh 4d": 61, "Mo 4d": 22, "Pt 5d": 8, "the rest": 8}, "states_at_the_fermi_level_per_eV_per_atom_of_its_element": {"Mo 4d": 0.89, "Rh 4d": 0.82, "Pt 5d": 0.67}}, "structure": {"cell": {"a": 8.574, "b": 3.861, "c": 8.122, "beta": 108.04}, "sites": [["Mo", "4i", 0.3257, 0, 0.7721], ["Rh", "4i", 0.0026, 0, 0.6681], ["Rh", "4i", 0.3314, 0, 0.4481], ["Rh", "4i", 0.3326, 0, 0.1132], ["Pt", "2a", 0, 0, 0]], "relaxed_in": "r²SCAN", "starting_structure": "a calculated one from the Alexandria database"}, "ground_state": {"method": "r²SCAN", "program": "our DFT code", "energy_above_hull_meV_per_atom": 58, "magnetic_order": "none"}, "notes_on_the_results": {"notes": ["Within 1.5 eV of the Fermi level the density of states, per eV and atom and averaged over about 0.1 eV, is highest (1.39) at −1.30 eV. Within 1.5 eV of the Fermi level it is lowest (0.71) at +1.05 eV."]}, "run_times": {"this_property": ["Our DFT code, r²SCAN single point with density of states (9 atoms, 500 k-points, 3,249-point k-mesh for the density of states): 56 s on 16 vCPUs (AMD EPYC)."]}}